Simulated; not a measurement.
{"formula": "TiZn12", "space_group": "I4/mmm", "property": "orbital make-up of the electronic states", "method": {"name": "r²SCAN, with Löwdin's projections of the states", "program": "our DFT code", "known_error": "In our tests on 61 crystals, our DFT code and VASP agreed within 0.05 eV on a centre and 1 point on a share nine times in ten, but another choice of orbitals often changes a share by 10 to 60% of itself, and typically moves a centre by 0.1 eV, or by 0.3 for an early metal's d and 0.7 for a metal's p."}, "notes": ["Our DFT code projects the states on free atoms' orbitals, made orthogonal by Löwdin's method, and our own script averages over energy, so counts and shares are approximate.", "A shell's centre is the mean energy of the middle 80% of its filled states, over all its element's atoms, and its marks are the means around their 10% and 90% points. Its count includes its share of the bonds, so a formally empty shell has one too.", "In our tests against measurement (in arXiv:1505.05245 and arXiv:2007.11150), r²SCAN put the d states of Zn and Cd 1.6 to 3.2 eV too high.", "Energies are from the Fermi level, and states are counted down to −17 eV. A shell may have gaps between its marks, so its centre is a mean and needn't be a level. Weight in a distant band can pull a mark far out, and the centre too.", "Densities of states are of both spins, and are converged to about 5%, except beside narrow peaks and in dips. Those at the Fermi level are averaged over about 0.1 eV, so beside a steep edge they take in its tail.", "The remaining notes are on the crystal's structure and ground state.", "r²SCAN can give a metal moments that are too large, or that the real one lacks, and can choose the wrong order."], "caution": "Some of these results are doubtful; see the notes after them.", "structure": {"cell": {"a": 8.57, "c": 5.083}, "sites": [["Ti", "2a", 0, 0, 0], ["Zn", "8f", 0.25, 0.25, 0.25], ["Zn", "8i", 0.3495, 0, 0], ["Zn", "8j", 0.2892, 0.5, 0]], "relaxed_in": "r²SCAN", "starting_structure": "a guess, made by putting other elements into another crystal's structure, and relaxing or resizing it with learned potentials"}, "values": {"filled_shells": {"Ti 3d": {"electrons_per_atom": 3.3, "centre_eV": -1.27, "lower_mark_eV": -4.3, "upper_mark_eV": -0.3}, "Zn 3d": {"electrons_per_atom": 10.0, "centre_eV": -8.03, "lower_mark_eV": -8.9, "upper_mark_eV": -7.4}}, "states_at_the_fermi_level_per_eV_per_atom": 0.21, "mean_states_per_eV_per_atom_in_ranges_from_the_fermi_level": {"−1.5 to 0 eV": 0.32, "−0.3 to 0 eV": 0.21, "0 to 0.3 eV": 0.23, "0 to 1.5 eV": 0.33}, "shares_at_the_fermi_level_percent": {"Ti 3d": 38, "Zn 3d": 2, "the rest": 60}, "states_at_the_fermi_level_per_eV_per_atom_of_its_element": {"Ti 3d": 1.04, "Zn 3d": 0.005}}, "ground_state": {"method": "r²SCAN", "program": "our DFT code", "energy_above_hull_meV_per_atom": 20, "magnetic_order": "antiferromagnetic"}, "notes_on_the_results": {"notes": ["Within 1.5 eV of the Fermi level the density of states, per eV and atom and averaged over about 0.1 eV, is highest (0.51) at the upper end of that range. Within 1.5 eV of the Fermi level it is lowest (0.18) at +0.50 eV.", "The rest of the states lies in shells that aren't named, such as most elements' outer s, or in no orbital, as between the atoms. At the Fermi level it is so large that the named shells are a poor description. Most metals' empty p shells aren't projected on, so their neighbours' counts and shares take in part of that weight."]}, "run_times": {"this_property": ["Our DFT code, r²SCAN single point with density of states (26 atoms, 112 k-points, 832-point k-mesh for the density of states, spin-polarised): 66 s on 16 vCPUs (AMD EPYC)."]}}